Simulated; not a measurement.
{"series": "On GaN(0001), with three F for every four top Ga atoms, HL hands one L to one Ga atom, and leaves with one of the surface's halogen atoms", "what_changes": "the ligand L", "about": "These values are gathered from the members' own records, and the series may have further members that aren't given here. A pair of members is compared in the methods that have both. The methods disagree on it if two put it in opposite orders, each by more than any stated margin, and it's otherwise too close to tell if one is within that margin. Signs are counted likewise. A percentage is null where the mean size is within the margin. Agreement between methods doesn't show that they're right.", "quantities": [{"quantity": "the barrier from the lowest earlier minimum on the surface to the saddle, in eV", "methods_and_checks": ["A model of a step in thermal atomic layer etching. Materials and reagents are varied systematically, so this pair needn't be a known or workable etch. A star marks what is bound to the surface. Each gas is the one written molecule, though some would condense or form dimers, as those of Al and Ga do strongly. Plane-wave PAW DFT on slabs in the DFT code, with no zero-point terms. A learned potential proposed the structures, r²SCAN+rVV10 converged them, and any other method is a single point on those. This sort missed our check against the temperatures at which chlorosilanes begin to exchange Cl for F on fluoride powders, which tests only an order. Over 14 cases, the path's highest point over the free reagent in r²SCAN+rVV10 put 16 of 22 like pairs (73%) in the measured order, where the mark was 75% and chance gives 50%. No other reagent or sort of surface was tested. Si(CH₃)₄, which doesn't react, lay above SiCl₄ on 5 of the 5 fluorides that have both values, where the mark was 5 of 6. No single step's measured barrier was found. RPBE has no dispersion term, so can put a state that dispersion binds, as it does a large adsorbed molecule, far too high. The methods' agreement is therefore also counted without it. A search with twice the effort and another seed led DFT to a highest saddle or a product over 0.1 eV lower in 8 of 28 repeated cases (by up to 1.19 eV), and to another sort of outcome in 3. On bare oxides alone, it found a lower one in 4 of 7. "], "members": [{"member": "acac", "note": "F* + Hacac → acac* + HF. acac is acetylacetonate. H goes to a terminal F that isn't bonded to that Ga atom. The path starts after a move of one of the surface's F, whose barrier is unknown. In r²SCAN+rVV10 this path's own products lie 1.0 eV above the saddle. Its own record lists a doubt. It counts from the gas bound at another site.", "r²SCAN+rVV10": 0.41, "HSE06-D3(BJ)": 0.48, "rev-vdW-DF2": 0.43, "RPBE": 0.51, "ωB97M-V": 0.39}, {"member": "hfac", "note": "F* + Hhfac → hfac* + HF. hfac is hexafluoroacetylacetonate. H goes to a bridging F that isn't bonded to that Ga atom. The path starts after a move of one of the surface's F, whose barrier is unknown. In r²SCAN+rVV10 this path's own products lie 0.4 eV above the saddle. Other bonds have also changed by the path's end. Its own record lists a doubt.", "r²SCAN+rVV10": 0.44, "HSE06-D3(BJ)": 0.31, "rev-vdW-DF2": 0.36, "RPBE": 0.17, "ωB97M-V": 0.42}], "agreement": {"margin": 0.03, "all methods but RPBE": {"on_each_member's_sign": {"agree": 2, "disagree": 0}, "on_each_pair's_order": {"agree": 0, "disagree": 0, "too_close_to_tell": 1}}, "all methods": {"on_each_member's_sign": {"agree": 2, "disagree": 0}, "on_each_pair's_order": {"agree": 0, "disagree": 0, "too_close_to_tell": 1}}, "HSE06-D3(BJ) against r²SCAN+rVV10": {"on_each_member's_sign": {"agree": 2, "disagree": 0}, "on_each_pair's_order": {"agree": 0, "disagree": 0, "too_close_to_tell": 1}, "mean_difference": -0.03, "mean_absolute_difference_as_percent_of_the_mean_size": 23.5, "mean_absolute_difference_in_changes_between_members_as_percent_of_their_mean_size": 666.7}, "rev-vdW-DF2 against r²SCAN+rVV10": {"on_each_member's_sign": {"agree": 2, "disagree": 0}, "on_each_pair's_order": {"agree": 0, "disagree": 0, "too_close_to_tell": 1}, "mean_difference": -0.03, "mean_absolute_difference_as_percent_of_the_mean_size": 11.8, "mean_absolute_difference_in_changes_between_members_as_percent_of_their_mean_size": 333.3}, "ωB97M-V against r²SCAN+rVV10": {"on_each_member's_sign": {"agree": 2, "disagree": 0}, "on_each_pair's_order": {"agree": 0, "disagree": 0, "too_close_to_tell": 1}, "mean_difference": -0.02, "mean_absolute_difference_as_percent_of_the_mean_size": 4.7, "mean_absolute_difference_in_changes_between_members_as_percent_of_their_mean_size": 0.0}, "RPBE against r²SCAN+rVV10": {"on_each_member's_sign": {"agree": 2, "disagree": 0}, "on_each_pair's_order": {"agree": 0, "disagree": 0, "too_close_to_tell": 1}, "mean_difference": -0.085, "mean_absolute_difference_as_percent_of_the_mean_size": 43.5, "mean_absolute_difference_in_changes_between_members_as_percent_of_their_mean_size": 1233.3}}}, {"quantity": "the saddle's energy from the gas, in eV", "methods_and_checks": ["A model of a step in thermal atomic layer etching. Materials and reagents are varied systematically, so this pair needn't be a known or workable etch. A star marks what is bound to the surface. Each gas is the one written molecule, though some would condense or form dimers, as those of Al and Ga do strongly. Plane-wave PAW DFT on slabs in the DFT code, with no zero-point terms. A learned potential proposed the structures, r²SCAN+rVV10 converged them, and any other method is a single point on those. This sort missed our check against the temperatures at which chlorosilanes begin to exchange Cl for F on fluoride powders, which tests only an order. Over 14 cases, the path's highest point over the free reagent in r²SCAN+rVV10 put 16 of 22 like pairs (73%) in the measured order, where the mark was 75% and chance gives 50%. No other reagent or sort of surface was tested. Si(CH₃)₄, which doesn't react, lay above SiCl₄ on 5 of the 5 fluorides that have both values, where the mark was 5 of 6. No single step's measured barrier was found. RPBE has no dispersion term, so can put a state that dispersion binds, as it does a large adsorbed molecule, far too high. The methods' agreement is therefore also counted without it. A search with twice the effort and another seed led DFT to a highest saddle or a product over 0.1 eV lower in 8 of 28 repeated cases (by up to 1.19 eV), and to another sort of outcome in 3. On bare oxides alone, it found a lower one in 4 of 7. "], "members": [{"member": "acac", "note": "F* + Hacac → acac* + HF. acac is acetylacetonate. H goes to a terminal F that isn't bonded to that Ga atom. The path starts after a move of one of the surface's F, whose barrier is unknown. In r²SCAN+rVV10 this path's own products lie 1.0 eV above the saddle. Its own record lists a doubt.", "r²SCAN+rVV10": -2.59, "HSE06-D3(BJ)": -2.61, "rev-vdW-DF2": -2.07, "RPBE": -0.71, "ωB97M-V": -2.61}, {"member": "hfac", "note": "F* + Hhfac → hfac* + HF. hfac is hexafluoroacetylacetonate. H goes to a bridging F that isn't bonded to that Ga atom. The path starts after a move of one of the surface's F, whose barrier is unknown. In r²SCAN+rVV10 this path's own products lie 0.4 eV above the saddle. Other bonds have also changed by the path's end. Its own record lists a doubt.", "r²SCAN+rVV10": -1.65, "HSE06-D3(BJ)": -1.48, "rev-vdW-DF2": -1.08, "RPBE": 0.44, "ωB97M-V": -1.62}], "agreement": {"margin": 0.03, "all methods but RPBE": {"on_each_member's_sign": {"agree": 2, "disagree": 0}, "on_each_pair's_order": {"agree": 1, "disagree": 0}}, "all methods": {"on_each_member's_sign": {"agree": 1, "disagree": 1}, "on_each_pair's_order": {"agree": 1, "disagree": 0}}, "HSE06-D3(BJ) against r²SCAN+rVV10": {"on_each_member's_sign": {"agree": 2, "disagree": 0}, "on_each_pair's_order": {"agree": 1, "disagree": 0}, "mean_difference": 0.075, "mean_absolute_difference_as_percent_of_the_mean_size": 4.5, "mean_absolute_difference_in_changes_between_members_as_percent_of_their_mean_size": 20.2}, "rev-vdW-DF2 against r²SCAN+rVV10": {"on_each_member's_sign": {"agree": 2, "disagree": 0}, "on_each_pair's_order": {"agree": 1, "disagree": 0}, "mean_difference": 0.545, "mean_absolute_difference_as_percent_of_the_mean_size": 25.7, "mean_absolute_difference_in_changes_between_members_as_percent_of_their_mean_size": 5.3}, "ωB97M-V against r²SCAN+rVV10": {"on_each_member's_sign": {"agree": 2, "disagree": 0}, "on_each_pair's_order": {"agree": 1, "disagree": 0}, "mean_difference": 0.005, "mean_absolute_difference_as_percent_of_the_mean_size": 1.2, "mean_absolute_difference_in_changes_between_members_as_percent_of_their_mean_size": 5.3}, "RPBE against r²SCAN+rVV10": {"on_each_member's_sign": {"agree": 1, "disagree": 1}, "on_each_pair's_order": {"agree": 1, "disagree": 0}, "mean_difference": 1.98, "mean_absolute_difference_as_percent_of_the_mean_size": 93.6, "mean_absolute_difference_in_changes_between_members_as_percent_of_their_mean_size": 22.3}}}, {"quantity": "the adsorption energy, in eV", "methods_and_checks": ["A model of a step in thermal atomic layer etching. Materials and reagents are varied systematically, so this pair needn't be a known or workable etch. A star marks what is bound to the surface. Each gas is the one written molecule, though some would condense or form dimers, as those of Al and Ga do strongly. Plane-wave PAW DFT on slabs in the DFT code, with no zero-point terms. A learned potential proposed the structures, r²SCAN+rVV10 converged them, and any other method is a single point on those. This sort missed our check against the temperatures at which chlorosilanes begin to exchange Cl for F on fluoride powders, which tests only an order. Over 14 cases, the path's highest point over the free reagent in r²SCAN+rVV10 put 16 of 22 like pairs (73%) in the measured order, where the mark was 75% and chance gives 50%. No other reagent or sort of surface was tested. Si(CH₃)₄, which doesn't react, lay above SiCl₄ on 5 of the 5 fluorides that have both values, where the mark was 5 of 6. No single step's measured barrier was found. RPBE has no dispersion term, so can put a state that dispersion binds, as it does a large adsorbed molecule, far too high. The methods' agreement is therefore also counted without it. A search with twice the effort and another seed led DFT to a highest saddle or a product over 0.1 eV lower in 8 of 28 repeated cases (by up to 1.19 eV), and to another sort of outcome in 3. On bare oxides alone, it found a lower one in 4 of 7. "], "members": [{"member": "acac", "note": "F* + Hacac → acac* + HF. acac is acetylacetonate. Its own record lists a doubt.", "r²SCAN+rVV10": -3.01, "HSE06-D3(BJ)": -3.08, "rev-vdW-DF2": -2.5, "RPBE": -1.22, "ωB97M-V": -3.01}, {"member": "hfac", "note": "F* + Hhfac → hfac* + HF. hfac is hexafluoroacetylacetonate. Its own record lists a doubt.", "r²SCAN+rVV10": -2.09, "HSE06-D3(BJ)": -1.8, "rev-vdW-DF2": -1.44, "RPBE": 0.27, "ωB97M-V": -2.04}], "agreement": {"margin": 0.03, "all methods but RPBE": {"on_each_member's_sign": {"agree": 2, "disagree": 0}, "on_each_pair's_order": {"agree": 1, "disagree": 0}}, "all methods": {"on_each_member's_sign": {"agree": 1, "disagree": 1}, "on_each_pair's_order": {"agree": 1, "disagree": 0}}, "HSE06-D3(BJ) against r²SCAN+rVV10": {"on_each_member's_sign": {"agree": 2, "disagree": 0}, "on_each_pair's_order": {"agree": 1, "disagree": 0}, "mean_difference": 0.11, "mean_absolute_difference_as_percent_of_the_mean_size": 7.1, "mean_absolute_difference_in_changes_between_members_as_percent_of_their_mean_size": 39.1}, "rev-vdW-DF2 against r²SCAN+rVV10": {"on_each_member's_sign": {"agree": 2, "disagree": 0}, "on_each_pair's_order": {"agree": 1, "disagree": 0}, "mean_difference": 0.58, "mean_absolute_difference_as_percent_of_the_mean_size": 22.7, "mean_absolute_difference_in_changes_between_members_as_percent_of_their_mean_size": 15.2}, "ωB97M-V against r²SCAN+rVV10": {"on_each_member's_sign": {"agree": 2, "disagree": 0}, "on_each_pair's_order": {"agree": 1, "disagree": 0}, "mean_difference": 0.025, "mean_absolute_difference_as_percent_of_the_mean_size": 1.0, "mean_absolute_difference_in_changes_between_members_as_percent_of_their_mean_size": 5.4}, "RPBE against r²SCAN+rVV10": {"on_each_member's_sign": {"agree": 1, "disagree": 1}, "on_each_pair's_order": {"agree": 1, "disagree": 0}, "mean_difference": 2.07, "mean_absolute_difference_as_percent_of_the_mean_size": 81.4, "mean_absolute_difference_in_changes_between_members_as_percent_of_their_mean_size": 62.0}}}, {"quantity": "the reaction energy, in eV", "methods_and_checks": ["A model of a step in thermal atomic layer etching. Materials and reagents are varied systematically, so this pair needn't be a known or workable etch. A star marks what is bound to the surface. Each gas is the one written molecule, though some would condense or form dimers, as those of Al and Ga do strongly. Plane-wave PAW DFT on slabs in the DFT code, with no zero-point terms. A learned potential proposed the structures, r²SCAN+rVV10 converged them, and any other method is a single point on those. This sort missed our check against the temperatures at which chlorosilanes begin to exchange Cl for F on fluoride powders, which tests only an order. Over 14 cases, the path's highest point over the free reagent in r²SCAN+rVV10 put 16 of 22 like pairs (73%) in the measured order, where the mark was 75% and chance gives 50%. No other reagent or sort of surface was tested. Si(CH₃)₄, which doesn't react, lay above SiCl₄ on 5 of the 5 fluorides that have both values, where the mark was 5 of 6. No single step's measured barrier was found. RPBE has no dispersion term, so can put a state that dispersion binds, as it does a large adsorbed molecule, far too high. The methods' agreement is therefore also counted without it. A search with twice the effort and another seed led DFT to a highest saddle or a product over 0.1 eV lower in 8 of 28 repeated cases (by up to 1.19 eV), and to another sort of outcome in 3. On bare oxides alone, it found a lower one in 4 of 7. "], "members": [{"member": "acac", "note": "F* + Hacac → acac* + HF. acac is acetylacetonate. Its own record lists a doubt.", "r²SCAN+rVV10": -1.61, "HSE06-D3(BJ)": -1.77, "rev-vdW-DF2": -1.37, "RPBE": -0.52, "ωB97M-V": -1.75}, {"member": "hfac", "note": "F* + Hhfac → hfac* + HF. hfac is hexafluoroacetylacetonate. The surface after is in the lowest form that was found with the ligand on that atom, and not the path's own. In that form, 8 of the surface's own F have gone to new sites, and that state's energy includes this, on which the methods can differ much. Its own record lists a doubt.", "r²SCAN+rVV10": -1.41, "rev-vdW-DF2": -1.07, "RPBE": 0.07, "HSE06-D3(BJ)": -1.31, "ωB97M-V": -1.5}], "agreement": {"margin": 0.03, "all methods but RPBE": {"on_each_member's_sign": {"agree": 2, "disagree": 0}, "on_each_pair's_order": {"agree": 1, "disagree": 0}}, "all methods": {"on_each_member's_sign": {"agree": 1, "disagree": 1}, "on_each_pair's_order": {"agree": 1, "disagree": 0}}, "HSE06-D3(BJ) against r²SCAN+rVV10": {"on_each_member's_sign": {"agree": 2, "disagree": 0}, "on_each_pair's_order": {"agree": 1, "disagree": 0}, "mean_difference": -0.03, "mean_absolute_difference_as_percent_of_the_mean_size": 8.6, "mean_absolute_difference_in_changes_between_members_as_percent_of_their_mean_size": 130.0}, "rev-vdW-DF2 against r²SCAN+rVV10": {"on_each_member's_sign": {"agree": 2, "disagree": 0}, "on_each_pair's_order": {"agree": 1, "disagree": 0}, "mean_difference": 0.29, "mean_absolute_difference_as_percent_of_the_mean_size": 19.2, "mean_absolute_difference_in_changes_between_members_as_percent_of_their_mean_size": 50.0}, "ωB97M-V against r²SCAN+rVV10": {"on_each_member's_sign": {"agree": 2, "disagree": 0}, "on_each_pair's_order": {"agree": 1, "disagree": 0}, "mean_difference": -0.115, "mean_absolute_difference_as_percent_of_the_mean_size": 7.6, "mean_absolute_difference_in_changes_between_members_as_percent_of_their_mean_size": 25.0}, "RPBE against r²SCAN+rVV10": {"on_each_member's_sign": {"agree": 1, "disagree": 1}, "on_each_pair's_order": {"agree": 1, "disagree": 0}, "mean_difference": 1.29, "mean_absolute_difference_as_percent_of_the_mean_size": 85.1, "mean_absolute_difference_in_changes_between_members_as_percent_of_their_mean_size": 195.0}}}]}